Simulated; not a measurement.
{"formula": "Hf2Rh3Zn2", "space_group": "C2/m", "property": "Bader charges", "method": {"name": "r²SCAN, with Bader's analysis of the density", "program": "our DFT code", "known_error": "In our tests on over 100 crystals, our DFT code's and VASP's mean charges of an element differed by 0.01 e in the median, and by about 0.3 e at most, in perchlorates, where our DFT code's match a calculation with all the electrons."}, "notes": ["Sites are numbered by element in the order of the structure's list, and are given only where an element's atoms differ by 0.05 e or more.", "A Bader charge is not an oxidation state: in a salt it's usually smaller, and in an alloy it also counts how the atoms share the space.", "Our own script averages the atoms' charges, and gives any maximum of the density on a bond between two like atoms of a non-metal or metalloid to those atoms.", "Electrons between the atoms, as in an electride, count as an atom's unless the density has a maximum there.", "The values leave out spin–orbit coupling."], "structure": {"cell": {"a": 7.814, "b": 4.491, "c": 7.398, "beta": 120.21}, "sites": [["Hf", "4i", 0.2533, 0, 0.8342], ["Rh", "2a", 0, 0, 0], ["Rh", "4i", 0.4589, 0, 0.2619], ["Zn", "4i", 0.1942, 0, 0.4001]], "relaxed_in": "r²SCAN", "starting_structure": "a calculated one from the Alexandria database"}, "values": {"mean_charges_e": {"Hf": 1.71, "Rh": -1.16, "Zn": 0.04}, "charges_of_unlike_sites_e": {"Rh1": -1.09, "Rh2": -1.2}, "mean_basin_volumes_Å3": {"Hf": 13.0, "Rh": 19.5, "Zn": 13.9}}, "ground_state": {"method": "r²SCAN", "program": "our DFT code", "energy_above_hull_meV_per_atom": 72, "magnetic_order": "none"}, "run_times": {"this_property": ["Our DFT code, r²SCAN single point with Bader charges (7 atoms, 768 k-points): 45 s on 4 vCPUs (AMD EPYC)."]}}